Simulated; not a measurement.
{"material": "amorphous Ga₆₆In₃₄ oxide", "nominal_atomic_percent": {"Ga": 26.4, "In": 13.6, "O": 60.0}, "how_its_cells_were_made": "The learned potential PET-MAD-S 1.6 cooled 6 melts of about 100 atoms (starting temperature 3100 to 3400 K) at 67 to 74 K/ps, with its pressure corrected to DFT's, to 45% of their starting temperature, and then to 300 K in a few ps. VASP, in r²SCAN+rVV10 without spin, then relaxed each glass's atoms and volume at 0 K. Springs kept the hot anions from pairing. So fast a quench leaves more disorder than a real glass has, and the composition may really crystallise or unmix.", "cell": "Number 3 of 6. One cell's values scatter about the glass's.", "atoms_in_the_cell": {"Ga": 26, "In": 14, "O": 60}, "structure": {"method": "A learned potential's quench, last relaxed in r²SCAN+rVV10 by our DFT code.", "cubic_cell_side_angstrom": 10.842, "positions_angstrom": {"Ga": [[6.51, 7.45, 10.57], [2.57, 4.19, 9.69], [9.71, 10.57, 1.94], [8.27, 5.07, 6.85], [3.25, 5.32, 6.42], [8.57, 5.22, 3.6], [9.55, 8.05, 3.67], [9.17, 10.31, 5.94], [5.85, 4.28, 5.17], [10.32, 3.66, 8.62], [1.99, 5.98, 1.58], [0.11, 5.7, 5.75], [1.68, 9.25, 2.81], [1.57, 1.52, 9.69], [6.37, 6.8, 2.82], [0.44, 1.38, 4.07], [4.16, 8.37, 1.55], [5.06, 1.55, 4.22], [8.24, 4.78, 0.26], [6.72, 9.69, 2.7], [7.3, 2.57, 9.11], [4.46, 1.73, 9.41], [8.91, 8.09, 8.34], [0.86, 6.58, 8.58], [3.73, 6.77, 9.48], [2.71, 1.08, 6.62]], "In": [[9.95, 7.53, 0.62], [9.89, 0.06, 9.44], [10.69, 3.45, 1.26], [4.66, 4.44, 1.11], [4.08, 0.98, 1.55], [8.31, 2.28, 5.84], [6.6, 10.36, 10.17], [5.8, 0.08, 7.09], [0.99, 9.02, 6.38], [2.44, 3.52, 4.03], [4.14, 8.75, 5.07], [7.24, 2.22, 1.56], [5.99, 7.1, 7.17], [2.89, 9.72, 9.42]], "O": [[3.48, 1.81, 3.31], [9.39, 9.65, 0.35], [4.08, 3.99, 5.38], [0.75, 7.08, 6.8], [8.64, 4.22, 2.02], [5.96, 0.46, 2.98], [8.12, 6.56, 0.02], [0.51, 3.0, 3.18], [5.82, 2.0, 8.18], [8.4, 3.28, 7.8], [1.71, 4.94, 5.43], [0.95, 4.81, 9.03], [3.22, 0.77, 10.52], [6.42, 5.04, 6.74], [5.53, 6.46, 1.23], [5.62, 3.14, 2.38], [6.63, 5.43, 3.95], [5.79, 1.16, 0.3], [10.84, 1.89, 8.64], [8.48, 9.74, 3.19], [5.83, 8.98, 6.23], [5.4, 8.36, 3.28], [3.36, 5.28, 8.23], [3.01, 4.72, 2.43], [2.18, 9.1, 4.62], [2.86, 1.97, 8.25], [10.27, 7.43, 9.38], [6.4, 2.52, 5.0], [8.66, 4.19, 5.16], [7.38, 8.65, 9.23], [10.0, 6.28, 4.31], [10.82, 8.4, 2.36], [9.84, 1.03, 5.16], [9.8, 9.65, 7.66], [4.89, 10.46, 8.87], [10.09, 8.97, 5.17], [1.51, 2.95, 0.03], [4.16, 6.88, 6.03], [8.21, 7.06, 2.75], [5.56, 6.66, 9.18], [9.58, 3.84, 10.32], [3.33, 9.95, 2.11], [1.68, 1.84, 5.36], [0.23, 5.72, 1.2], [6.37, 9.02, 0.97], [1.0, 10.59, 9.95], [2.33, 10.22, 7.31], [8.15, 6.97, 7.11], [4.32, 0.56, 5.69], [6.91, 3.61, 10.62], [8.03, 0.91, 9.54], [9.17, 1.48, 1.62], [4.12, 8.38, 10.57], [0.54, 0.01, 2.81], [7.69, 0.36, 6.42], [2.6, 7.58, 2.22], [3.03, 5.68, 0.0], [10.09, 4.99, 7.24], [2.26, 7.75, 8.9], [4.15, 3.37, 10.24]]}}, "density": {"method": "The volume that VASP's r²SCAN+rVV10 gave after the learned potential's quench.", "known_error": "It was 4% from the measured density (root mean square) in 45 oxide glasses and dense films.", "g_per_cm3": 5.71}, "thermal_conductivity": {"method": "Calculated by the harmonic theory of Allen and Feldman, in r²SCAN+rVV10 without spin, by our plane-wave PAW DFT code. That relaxed the cell's atoms again at its volume, to 0.003 eV/Å, and found its force constants by perturbation theory, at 500 eV and Γ. They were interpolated to 4×4×4 wavevectors, with the long-ranged forces of the Born charges. A mode's diffusivity sums its couplings to the others by the heat flux, and we gave that sum's delta function a Gaussian's standard deviation of 1 meV, which is four spacings of the lower half of the modes. The modes have Bose–Einstein statistics, and the structure is frozen at every temperature. Anharmonicity, the long free paths of sound waves, any electrons' heat and a film's interfaces are left out.", "known_error": "It usually reads low, and it failed its check on films. For about 55 bulk oxide glasses at room temperature, it gave a median 0.8 of the measured value, and 0.65 to 1.1 for eight in ten. About a quarter of those were measured as diffusivities, which we multiplied by our own heat capacities. For 19 oxide and nitride films the median was 0.8 too, but that range was 0.5 to 1.6, and it predicted the changes between one laboratory's films no better than assuming none. In–Zn and In–Ga–Zn oxides read 0.45 to 0.75, and no oxide of Hf or Zr could be checked. Other temperatures are nearly unchecked, and the cold values can be much lower still, as Si₃N₄'s was at 100 K.", "at_300_k_w_per_m_k": 0.832, "along_x_y_and_z_at_300_k_w_per_m_k": [0.894, 0.851, 0.751], "by_temperature_w_per_m_k": {"100 K": 0.495, "150 K": 0.637, "200 K": 0.728, "250 K": 0.789, "300 K": 0.832, "400 K": 0.884, "500 K": 0.913, "600 K": 0.93}}, "dielectric_response": {"method": "Perturbation theory in r²SCAN+rVV10 by our DFT code, on a shifted 2×2×2 mesh, with the ions' part from the harmonic modes at Γ. One soft mode can dominate that part in a cell.", "known_error": "These weren't themselves checked against measurements. In 356 oxide cells both constants were a median 2% above those of a method in VASP, whose static constant erred by about 25% against measured oxides. That one was 1.6 to 1.8 times too high for five of nine films with much La or Zr, and only 0.4 to 0.6 of the four highest measured constants, those of Nb₂O₅, SrTa₂O₆, LaLuO₃ and a bismuth borate.", "electronic_dielectric_constant": 3.83, "static_dielectric_constant": 21.2, "mean_born_charges_e": {"Ga": 2.94, "In": 3.21, "O": -2.02}}, "run_times": ["r²SCAN+rVV10 relaxation, perturbation theory with a field and Allen–Feldman sums in our DFT code (100 atoms): 719 s on 16 vCPUs (AMD EPYC)."]}